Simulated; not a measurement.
{"material": "Nb₄N₅ on InGaP₂(001)", "family": "metallic compounds on III–V and II–VI semiconductors", "design": {"semiconductor": "InGaP2", "face": "(001)", "contact": "Nb4N5"}, "name": "Nb₄N₅ on InGaP₂(001)", "semiconductor": "InGaP2", "semiconductor_face": "(001)", "contact": "Nb4N5", "contact_structure": "relaxed from COD 1539323", "contact_space_group": "I4/m", "spin": "none, so any magnetic order is left out", "terminating_element": null, "segregated_element": null, "method": "Periodic cells of alternating semiconductor and contact, each with two interfaces and its own orientation of the contact, which takes the strain. The learned potential PET-MAD chose each cell's endings and arrangement. Our DFT code then relaxed all but the semiconductor's middle in r²SCAN (PAW, 480 eV). A barrier joins r²SCAN's Fermi level to the bulk's HSE06 band edges through the electrostatic potential in that middle, with spin–orbit coupling in the valence edge. It and the interface energy are means of the cell's two interfaces. The interface energy is against the bulk semiconductor and the strained contact, whose strain energy is the learned potential's, at the chemical potentials given, which are in the middle of any range that is left free, and against the pure element for any added atoms. That with no reservoir has each cell at the potentials that favour it least, of those that the two crystals allow with the difference between the two mixed elements held as given. A relaxation has settled once its forces are under 0.12 eV/Å and the next step promises under 0.03 eV, or once they are under 0.35 eV/Å and two steps have gained under 0.03 eV.", "check_against_measurements": {"summary": "This method failed its comparison with measurements on such contacts. Against 47 published barriers of cleanly laid contacts on III–V crystals, nearly all pure metals and two on an antimony-covered face, it was 0.30 eV off (root mean square), and 0.19 eV too low on average. The difference between two contacts on one crystal was 0.22 eV off, which is worse than the 0.17 eV of predicting none, though the difference between two semiconductors under one metal did beat that. These compounds, the ordered alloys and interface energies are unchecked. So these values are this method's, and aren't known to be a real contact's.", "properties": {}}, "notes": ["with one cell, the barrier is that of the arrangement found, and another search could give a different one", "every interface is clean and at 0 K; the search lets the outer 3 to 4 Å of each crystal mix, which for a reactive metal can take up most or all of the contact, as that may be only 11 Å thick", "the search is short and can miss the lowest arrangement, and the barriers have no image lowering or band bending", "the k-mesh is shifted to leave out the zone's centre, so states at a band's very edge aren't sampled; a negative barrier means that the Fermi level lies in the band, and its size is rough", "VASP supplied the band edges' small steps from the k-mesh to the true extrema, and the spin–orbit shift", "the two mixed elements' chemical potentials differ as the energies of formation of InP and GaP do, or as nearly as the contact allows", "InGaP₂ is an ordered crystal, which stands for the alloy with equal parts"], "caution": "Some of these results are doubtful; see the notes after them.", "electron_barrier_eV": 0.93, "hole_barrier_eV": 0.8, "hse06_band_gap_eV": 1.73, "interface_energy_J_per_m2": 1.58, "interface_energy_with_no_reservoir_J_per_m2": 2.26, "values_are": "means over the cells", "cells_without_a_result": 0, "barrier_standard_error_eV": 0.14, "barrier_standard_error_is": "from the 0.14 eV by which such a contact's cells usually scatter", "chemical_potentials_against_the_elements_eV": {"In": -0.35, "Ga": -0.64, "P": -0.35, "Nb": -1.39, "N": -1.11}, "cells": [{"contact_face": "(110)", "contact_strains_percent": [6.5, -3.7], "area_angstrom2": 64.1, "formula": "Ga16In16N41Nb36P35", "electron_barrier_eV": 0.93, "hole_barrier_eV": 0.8, "interface_energy_J_per_m2": 1.58, "rough_electron_barriers_at_the_semiconductors_upper_and_lower_faces_from_the_field_in_its_middle_eV": [0.88, 0.99], "k_mesh": [6, 2, 1], "largest_force_eV_per_angstrom": 0.11, "relaxation_settled": true, "thickest_mixed_layer_angstrom": 0.0, "contact_atoms": 77, "contact_atoms_over_3.6_angstrom_from_the_semiconductors": 52, "structure_from_the_learned_potential": {"lattice_angstrom": [[4.002, 4.002, 0.0], [-8.004, 8.004, 0.0], [-2.339, 4.931, 38.351]], "species": ["Nb", "Nb", "Nb", "N", "N", "N", "Nb", "Nb", "Nb", "N", "N", "N", "Nb", "N", "Nb", "Nb", "N", "N", "N", "Nb", "N", "Nb", "Nb", "P", "P", "P", "In", "In", "In", "In", "P", "P", "P", "P", "Ga", "Ga", "Ga", "Ga", "P", "P", "P", "P", "In", "In", "In", "In", "P", "P", "P", "P", "Ga", "Ga", "Ga", "Ga", "P", "P", "P", "P", "In", "In", "In", "In", "P", "P", "P", "P", "Ga", "Ga", "Ga", "Ga", "P", "P", "P", "P", "In", "In", "In", "In", "P", "P", "P", "P", "Ga", "Ga", "Ga", "Ga", "P", "P", "P", "P", "Nb", "N", "N", "N", "Nb", "Nb", "N", "N", "N", "Nb", "Nb", "Nb", "N", "N", "N", "Nb", "Nb", "Nb", "N", "N", "N", "Nb", "Nb", "Nb", "N", "N", "N", "Nb", "Nb", "Nb", "N", "N", "N", "Nb", "Nb", "Nb", "N", "N", "N", "N", "N", "N", "Nb", "Nb", "Nb", "N", "N", "N", "Nb", "Nb", "Nb", "N", "N", "N"], "cartesian_positions_angstrom": [[-3.195, 5.686, -15.773], [-3.205, 10.944, -15.634], [0.833, 4.469, -15.588], [-1.152, 5.168, -15.57], [-5.104, 6.615, -15.462], [2.928, 3.908, -15.404], [-0.237, 1.858, -14.692], [-0.341, 7.085, -14.709], [-4.329, 8.442, -14.494], [-2.371, 7.627, -14.583], [1.677, 6.278, -14.483], [-6.392, 9.003, -14.248], [2.468, 2.919, -13.662], [-3.54, 4.886, -13.794], [-1.523, 4.164, -13.645], [-1.554, 9.482, -13.597], [0.483, 3.593, -13.561], [-3.533, 10.214, -13.514], [-0.789, 6.016, -12.842], [-2.8, 6.677, -12.833], [-4.737, 7.281, -12.655], [1.082, 5.501, -12.707], [-6.661, 7.838, -12.545], [2.976, 4.18, -11.523], [-2.402, 3.752, -11.321], [-1.761, 8.349, -11.274], [-5.908, 9.703, -10.197], [-2.037, 6.035, -9.868], [-6.095, 6.451, -9.825], [-1.869, 1.971, -9.65], [-0.018, 5.942, -8.33], [-4.091, 10.004, -8.346], [-4.04, 6.077, -8.328], [0.211, 1.995, -8.343], [-0.017, 8.024, -7.064], [-3.985, 8.041, -7.003], [-0.006, -0.013, -7.032], [0.009, 3.97, -6.995], [-1.984, 8.008, -5.714], [-6.006, 7.997, -5.712], [2.009, 4.016, -5.706], [-2.017, 3.991, -5.736], [-2.001, 6.003, -4.164], [-6.003, 6.003, -4.164], [2.001, 2.001, -4.164], [2.001, 6.003, -4.164], [0.0, 6.003, -2.616], [-4.002, 6.003, -2.616], [-4.002, 10.005, -2.616], [0.0, 2.001, -2.616], [0.0, 8.004, -1.308], [-4.002, 8.004, -1.308], [0.0, 0.0, -1.308], [0.0, 4.002, -1.308], [-2.001, 8.004, 0.0], [-6.003, 8.004, 0.0], [2.001, 4.002, 0.0], [-2.001, 4.002, 0.0], [-2.001, 6.003, 1.549], [-6.003, 6.003, 1.549], [2.001, 2.001, 1.549], [2.001, 6.003, 1.549], [0.0, 6.003, 3.098], [-4.002, 6.003, 3.098], [-4.002, 10.005, 3.098], [0.0, 2.001, 3.098], [0.0, 8.004, 4.406], [-4.002, 8.004, 4.406], [0.0, 0.0, 4.406], [0.0, 4.002, 4.406], [-2.023, 8.02, 5.738], [-5.966, 7.959, 5.738], [2.021, 4.006, 5.679], [-2.034, 4.006, 5.702], [-5.801, 10.018, 7.206], [1.956, 5.996, 7.234], [-2.201, 5.995, 7.261], [-5.959, 5.982, 7.37], [0.116, 2.027, 8.564], [-0.152, 5.914, 8.675], [-3.932, 10.074, 8.955], [-4.041, 5.928, 9.06], [0.001, 3.913, 9.935], [0.16, 0.24, 10.07], [-0.127, 7.71, 10.202], [-4.042, 8.081, 10.359], [2.046, 4.645, 11.123], [-2.0, 2.934, 11.183], [-6.035, 8.733, 11.6], [-2.065, 7.726, 11.625], [2.547, 2.858, 13.116], [-3.451, 10.172, 13.192], [-3.435, 4.86, 13.24], [0.498, 3.406, 13.254], [-5.452, 5.526, 13.258], [-1.419, 4.208, 13.291], [-0.659, 5.991, 14.023], [-4.655, 7.326, 14.056], [3.315, 4.628, 14.078], [-6.67, 7.956, 14.084], [-2.677, 6.625, 14.113], [1.272, 5.168, 14.207], [-5.832, 9.911, 14.959], [-1.836, 3.195, 14.968], [-1.814, 8.597, 14.985], [-3.899, 9.11, 15.034], [0.128, 7.737, 15.044], [0.136, 2.377, 15.062], [-3.103, 5.63, 15.981], [-3.076, 10.979, 15.969], [0.91, 4.318, 15.984], [-4.992, 6.576, 16.147], [-1.014, 5.264, 16.156], [3.034, 3.864, 16.14], [-0.271, 6.927, 17.021], [-0.27, 1.563, 17.012], [-4.251, 8.253, 17.006], [0.473, 3.297, 17.827], [-3.51, 9.971, 17.834], [-3.525, 4.639, 17.863], [-1.418, 4.219, 18.034], [2.574, 2.846, 18.002], [-5.419, 5.531, 18.032], [-0.632, 6.078, 18.939], [-0.66, 0.723, 18.922], [-4.643, 7.409, 18.905], [1.291, 5.248, 18.955], [-6.703, 7.915, 18.948], [-2.706, 6.574, 19.015], [-3.815, 3.923, 19.893], [0.171, 2.576, 19.846], [-3.811, 9.246, 19.853], [-1.878, 3.088, 19.921], [-5.887, 9.772, 19.877], [-1.88, 8.415, 19.971], [-1.097, 4.947, 20.847], [2.905, 3.667, 20.77], [-5.083, 6.321, 20.82], [-3.035, 5.76, 20.996], [0.98, 4.534, 20.981], [-7.022, 7.13, 20.943], [-2.233, 7.559, 21.851], [-2.287, 2.227, 21.855], [-6.278, 8.903, 21.756]]}, "structure_relaxed_in_r2scan": {"lattice_angstrom": [[4.002, 4.002, 0.0], [-8.004, 8.004, 0.0], [-2.273, 4.971, 38.405]], "species": ["Nb", "Nb", "Nb", "N", "N", "N", "Nb", "Nb", "Nb", "N", "N", "N", "Nb", "N", "Nb", "Nb", "N", "N", "N", "Nb", "N", "Nb", "Nb", "P", "P", "P", "In", "In", "In", "In", "P", "P", "P", "P", "Ga", "Ga", "Ga", "Ga", "P", "P", "P", "P", "In", "In", "In", "In", "P", "P", "P", "P", "Ga", "Ga", "Ga", "Ga", "P", "P", "P", "P", "In", "In", "In", "In", "P", "P", "P", "P", "Ga", "Ga", "Ga", "Ga", "P", "P", "P", "P", "In", "In", "In", "In", "P", "P", "P", "P", "Ga", "Ga", "Ga", "Ga", "P", "P", "P", "P", "Nb", "N", "N", "N", "Nb", "Nb", "N", "N", "N", "Nb", "Nb", "Nb", "N", "N", "N", "Nb", "Nb", "Nb", "N", "N", "N", "Nb", "Nb", "Nb", "N", "N", "N", "Nb", "Nb", "Nb", "N", "N", "N", "Nb", "Nb", "Nb", "N", "N", "N", "N", "N", "N", "Nb", "Nb", "Nb", "N", "N", "N", "Nb", "Nb", "Nb", "N", "N", "N"], "cartesian_positions_angstrom": [[-3.193, 5.665, -15.77], [-3.137, 10.943, -15.764], [0.864, 4.463, -15.591], [-1.138, 5.172, -15.552], [-5.067, 6.67, -15.488], [3.018, 3.903, -15.428], [-0.2, 1.888, -14.729], [-0.392, 7.148, -14.697], [-4.316, 8.343, -14.334], [-2.397, 7.577, -14.593], [1.624, 6.233, -14.563], [-6.376, 9.011, -14.247], [2.449, 2.931, -13.673], [-3.57, 4.895, -13.819], [-1.498, 4.033, -13.607], [-1.643, 9.272, -13.329], [0.491, 3.557, -13.516], [-3.499, 10.228, -13.592], [-0.77, 5.959, -12.852], [-2.791, 6.572, -12.75], [-4.761, 7.201, -12.589], [1.108, 5.478, -12.706], [-6.66, 7.843, -12.54], [2.941, 4.037, -11.433], [-2.309, 3.711, -11.333], [-1.684, 8.355, -11.148], [-5.943, 9.684, -10.215], [-2.062, 6.017, -9.861], [-6.074, 6.52, -9.795], [-1.898, 1.847, -9.669], [-0.032, 5.94, -8.329], [-4.1, 9.999, -8.36], [-4.041, 6.079, -8.295], [0.185, 1.996, -8.348], [-0.015, 8.02, -7.056], [-3.978, 8.055, -6.995], [-0.012, -0.017, -7.041], [0.002, 3.962, -7.001], [-1.983, 8.009, -5.708], [-6.011, 8.0, -5.712], [2.004, 4.013, -5.709], [-2.015, 3.992, -5.732], [-2.001, 6.003, -4.164], [-6.003, 6.003, -4.164], [2.001, 2.001, -4.164], [2.001, 6.003, -4.164], [0.0, 6.003, -2.616], [-4.002, 6.003, -2.616], [-4.002, 10.005, -2.616], [0.0, 2.001, -2.616], [0.0, 8.004, -1.308], [-4.002, 8.004, -1.308], [0.0, 0.0, -1.308], [0.0, 4.002, -1.308], [-2.001, 8.004, 0.0], [-6.003, 8.004, 0.0], [2.001, 4.002, 0.0], [-2.001, 4.002, 0.0], [-2.001, 6.003, 1.549], [-6.003, 6.003, 1.549], [2.001, 2.001, 1.549], [2.001, 6.003, 1.549], [0.0, 6.003, 3.098], [-4.002, 6.003, 3.098], [-4.002, 10.005, 3.098], [0.0, 2.001, 3.098], [0.0, 8.004, 4.406], [-4.002, 8.004, 4.406], [0.0, 0.0, 4.406], [0.0, 4.002, 4.406], [-2.025, 8.012, 5.736], [-5.973, 7.954, 5.735], [2.017, 4.006, 5.686], [-2.033, 4.003, 5.702], [-5.828, 10.007, 7.203], [1.953, 5.997, 7.236], [-2.209, 5.99, 7.26], [-5.968, 5.972, 7.364], [0.099, 2.02, 8.589], [-0.156, 5.913, 8.669], [-3.956, 10.052, 8.93], [-4.047, 5.915, 9.051], [0.016, 3.923, 9.943], [0.145, 0.188, 10.059], [-0.124, 7.712, 10.199], [-4.032, 8.06, 10.332], [2.027, 4.668, 11.13], [-2.025, 2.927, 11.206], [-6.031, 8.677, 11.557], [-2.062, 7.762, 11.616], [2.58, 2.763, 13.068], [-3.496, 10.207, 13.113], [-3.446, 4.944, 13.184], [0.479, 3.454, 13.293], [-5.48, 5.591, 13.269], [-1.432, 4.214, 13.288], [-0.63, 6.03, 13.965], [-4.662, 7.336, 14.135], [3.295, 4.635, 14.106], [-6.645, 8.124, 13.972], [-2.612, 6.646, 14.071], [1.266, 5.216, 14.161], [-5.766, 10.005, 15.003], [-1.779, 3.305, 15.017], [-1.798, 8.652, 15.077], [-3.882, 9.1, 14.959], [0.074, 7.78, 14.976], [0.18, 2.353, 15.055], [-3.159, 5.637, 15.975], [-3.086, 11.005, 15.961], [0.932, 4.334, 15.954], [-5.046, 6.603, 16.212], [-1.029, 5.266, 16.104], [3.08, 3.888, 16.193], [-0.245, 6.937, 17.002], [-0.218, 1.596, 17.017], [-4.225, 8.296, 16.992], [0.506, 3.302, 17.831], [-3.485, 9.962, 17.891], [-3.493, 4.584, 17.847], [-1.387, 4.232, 18.037], [2.582, 2.85, 18.036], [-5.366, 5.53, 18.06], [-0.576, 6.05, 18.977], [-0.635, 0.751, 18.967], [-4.585, 7.439, 18.907], [1.339, 5.265, 18.911], [-6.668, 7.904, 18.954], [-2.662, 6.601, 19.01], [-3.765, 3.944, 19.91], [0.226, 2.615, 19.841], [-3.776, 9.258, 19.932], [-1.846, 3.122, 19.956], [-5.848, 9.748, 19.88], [-1.839, 8.46, 19.926], [-1.014, 5.008, 20.836], [2.956, 3.677, 20.799], [-5.037, 6.349, 20.84], [-2.981, 5.836, 21.028], [1.09, 4.654, 20.997], [-6.987, 7.201, 20.976], [-2.164, 7.601, 21.838], [-2.198, 2.247, 21.927], [-6.245, 8.949, 21.806]]}}], "notes_on_the_results": {"notes": ["in cell 1 the two interfaces together are rich in the semiconductor's anions, as the search could choose among a face's endings and add atoms; a real contact with fewer to draw on could have another barrier", "the search could add or remove atoms at the chemical potentials given, as if from a reservoir, and the interface energy includes what that gained; had the two crystals been their only source, with pure elements left over or the alloy's proportions shifted, the same cells would give 2.26 J/m², or less if those elements reacted in turn", "along (001) this ordered alloy is a stack of pure planes, and the search tried only three of each face's four endings, so which parent compound's layer meets the contact, and a surplus of up to a plane, may come from that limit or from only a slight preference"]}, "run_times": ["structure search with the learned potential PET-MAD (144 atoms): 1,029 s on 16 vCPUs (AMD EPYC).", "r²SCAN relaxation in our DFT code (144 atoms): 209 s on 16 vCPUs (AMD EPYC).", "r²SCAN single point in our DFT code (144 atoms): 386 s on 16 vCPUs (AMD EPYC)."]}